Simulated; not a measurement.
{"formula": "ZnSe", "space_group": "F-43m", "property": "relaxed structure and ground state", "method": {"name": "BLYP", "program": "dft", "in_general": "The crystal is relaxed with density functional theory in a plane-wave PAW code, using BLYP, a GGA functional, with spin. DFT starts from a learned potential's guess (PET-MAD or PET-OMat) where that lies near the starting structure, and from the starting structure too where the guess goes far. A few collinear magnetic orders are tried wherever a moment survives, and the relaxation keeps the starting symmetry unless such an order lowers it. All this is at 0 K, for perfectly ordered crystals, without zero-point energy, spin–orbit coupling, a Hubbard U or long-range dispersion forces."}, "structure": {"cell": {"a": 5.843}, "sites": [["Zn", "4a", 0, 0, 0], ["Se", "4c", 0.25, 0.25, 0.25]], "relaxed_in": "BLYP", "starting_structure": "a measured one from the Crystallography Open Database", "before_relaxation": {"space_group": "F-43m", "cell": {"a": 5.668}, "sites": [["Zn", "4a", 0, 0, 0], ["Se", "4c", 0.25, 0.25, 0.25]]}}, "values": {"volume_Å3_per_atom": 24.94, "density_g_per_cm3": 4.81, "formation_energy_eV_per_atom": -0.773, "band_gap_eV": 0.86, "least_direct_gap_eV": 0.86, "magnetic_order": "none"}, "measured": ["Measured at an unlisted temperature: a = 5.668 Å (Wyckoff, Crystal Structures, volume 1, 1963; COD 9008857). The relaxed volume is 9.6% larger."], "notes_on_the_results": {"notes": ["Relaxed ZnSe: space group F-43m, 2 atoms in the primitive cell, 24.94 Å³ per atom, 4.81 g/cm³", "Neighbours: Zn has 4 Se at 2.53 Å [ZnSe₄ tetrahedron]. Se has 4 Zn at 2.53 Å.", "Formation energy: −0.773 eV per atom, from hcp Zn (space group P6_3/mmc) and trigonal Se (space group P3_121).", "Magnetism: no moments survive from a start with parallel spins.", "Band gap (BLYP): 0.86 eV, direct, at Γ."]}, "run_times": {"this_calculation": ["BLYP single point, 3 runs (2 atoms): from 1 s (6×6×6 k-mesh, spin-polarised) to 2 s (12×12×12 k-mesh) on 4 vCPUs (Intel Xeon), summing to 4 s.", "BLYP relaxation, 2 runs (2 atoms): 1 s (7×7×7 k-mesh, 2 steps) and 4 s (6×6×6 k-mesh, 5 steps) on 4 vCPUs (Intel Xeon).", "BLYP single point with band energies, 2 runs (2 atoms, 432 k-points): 1 s (bands at 2 k-points) and 4 s (bands at 96 k-points) on 4 vCPUs (Intel Xeon).", "Together these used 56 vCPU-seconds."]}}